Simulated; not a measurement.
{"formula": "FeCr2S4", "space_group": "C2/m", "property": "surface energy and work function", "of": {"face": "(1 0 0)", "termination": "Cr, with 2 S at 1.21 Å beneath it as cut"}, "method": {"name": "r²SCAN on a slab", "program": "dft", "known_error": "In our r²SCAN tests on four faces of Fe and Ni, work functions were 0.25 to 1.0 eV too low, and Fe's mean surface energy matched measurement; other magnets' are untested."}, "notes": ["The slab was started in the crystal's magnetic order, and no other was tried at the face.", "The surface stress is rough: in our test on one face of a metal, it went from 0.8 to 1.9 N/m with the mesh and the thickness.", "The moments are sizes, for each element's outermost atoms, however deep those lie. Each is within a sphere whose radius is about 0.4 of its atom's shortest bond, so a change in that bond at the face changes the value by that alone.", "The cut breaks 28.8 Cr–S (2.40 to 2.48 Å) and 9.6 Fe–Cr (2.95 Å) bonds per nm², for the two new faces together.", "The slab is bare and stoichiometric. A learned potential (PET-OMat) chose its cut and starting positions, from which r²SCAN relaxed it. A reconstruction may have been missed, and no other thickness was tried.", "The remaining notes are on the crystal's structure and ground state.", "A real form can lie above another if it is made at high pressure or temperature. DFT can also misrank two forms, as r²SCAN puts rutile above anatase, and hcp Co above bcc.", "r²SCAN's large moments can open a gap in a chalcogenide or pnictide of Fe, Co or Ni that is really a metal, as FeSe is, though a real gap may also be over twice as wide.", "r²SCAN can choose the wrong magnetic order, or give one to a crystal that really has none."], "caution": "Some of these results are doubtful; see the notes after them.", "structure": {"cell": {"a": 12.849, "b": 3.458, "c": 6.03, "beta": 118.29}, "sites": [["Fe", "2a", 0, 0, 0], ["Cr", "4i", 0.2609, 0, 0.2715], ["S", "4i", 0.1299, 0, 0.4519], ["S", "4i", 0.366, 0, 0.0291]], "relaxed_in": "r²SCAN", "starting_structure": "a calculated one from the Materials Project", "slab": {"atoms": 14, "thickness_A": 11.3, "surface_cell": {"a": 3.46, "b": 6.03, "gamma": 90.0}}}, "values": {"surface_energy_J_per_m2": 0.73, "work_function_eV": 5.93, "tensile_surface_stress_averaged_over_directions_N_per_m": -0.6, "outer_atoms_move_out_from_slab_middle_A": {"Cr": -2.47}, "moment_within_spheres_of_topmost_atoms_μB": {"Cr": 2.69, "Fe": 3.43}, "their_moment_within_spheres_in_the_crystal_μB": {"Cr": 2.66, "Fe": 3.35}}, "ground_state": {"method": "r²SCAN", "program": "dft", "energy_above_hull_meV_per_atom": 30, "magnetic_order": "ferrimagnetic", "kind_of_order_is_decided_in_this_method": false}, "notes_on_the_results": {"notes": ["Relaxing forms new Cr–S bonds of 2.57 Å in place of severed ones.", "It moves Cr atoms by up to 2.5 Å, so the values are of a face that has rearranged, and may no longer end as it was cut.", "Another cut of this face gives 0.68 J/m².", "The remaining notes are on the crystal's structure and ground state.", "The crystal lies 30 meV per atom above another structure of this formula, a measured one (COD 9012149) in space group Fd-3m.", "The magnetic order is undecided, since the lowest states are too close to rank with confidence.", "The gap depends on the order: in r²SCAN and on the same k-points, another state, with opposed spins and no net moment, has a gap of 0.50 eV."]}, "run_times": {"this_property": ["The learned potential PET-OMat, first guess at the structure, which DFT may not use (7 atoms): 9 s on 4 vCPUs (AMD EPYC).", "The learned potential PET-OMat, screening and relaxations of candidate slabs, 3 runs (at most 96 atoms): from 41 s (1 face) to 3.1 min (16 faces) on 16 vCPUs (AMD EPYC), summing to 4.7 min.", "r²SCAN relaxation in a fixed cell, 5 runs (spin-polarised, cell with vacuum): from 34 s (14 atoms, 66 k-points, 7 steps) to 12 min (56 atoms, 24 k-points, 14 steps) on 16 vCPUs (AMD EPYC), summing to 18 min.", "r²SCAN single point, 10 runs (spin-polarised): from 26 s (14 atoms, 144 k-points, cell with vacuum) to 7.5 min (56 atoms, 48 k-points, cell with vacuum) on 16 vCPUs (AMD EPYC), summing to 20 min.", "r²SCAN single point with band energies, 3 runs (spin-polarised, cell with vacuum): from 74 s (28 atoms, 64 k-points, bands at 13 k-points) to 8.7 min (56 atoms, 48 k-points, bands at 17 k-points) on 16 vCPUs (AMD EPYC), summing to 13 min.", "Together these used 15 vCPU-hours.", "These runs were for 5 cuts of its faces together."]}}